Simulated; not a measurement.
{"formula": "Sr2Pd2GaAl", "space_group": "Ibam", "property": "relaxed structure and formation energy", "method": {"name": "r²SCAN", "program": "dft", "known_error": "On alloys and other crystals with few anions or none in our tests, it missed measured formation enthalpies by 0.05 eV per atom and volumes by 1.5% on average. Its competing phases and elements may have used any of our builds. Put on one zero, their energies agreed within 0.13 meV per atom in nine of ten, but about one magnetic run in fifty ended in another state."}, "notes": ["A learned potential took the relaxation's first steps, and DFT finished it. No distortion of lower symmetry was looked for, except any that an order of spins or orbitals brings, so the crystal may be unstable against one.", "The hull is built from a list of measured and predicted phases of these elements, in the same method. Most of those were relaxed by a learned potential and then loosely by DFT, which in a few left the potential's cell as it was.", "In our tests the cohesive energies of 22 transition metals missed by 0.4 eV per atom on average, and a compound carries its elements' errors in proportion.", "The states at the Fermi level are averaged over about 0.1 eV.", "Our list of phases has no other structure of this formula, so none was compared."], "values": {"formation_energy_eV_per_atom": -0.639, "energy_above_hull_meV_per_atom": 72, "cohesive_energy_eV_per_atom": 3.68, "band_gap_eV": 0.0, "states_at_fermi_level_per_eV_per_atom": 0.56, "unenhanced_sommerfeld_coefficient_mJ_per_K2_per_mol_of_atoms": 1.32, "density_g_per_cm3": 5.56, "volume_Å3_per_atom": 24.15, "magnetic_order": "none", "dimensions_of_bonding": 3, "is_polar": false, "nearest_neighbours_Å": {"Pd–Al": 2.54, "Pd–Ga": 2.59, "Sr–Ga": 3.31}, "neighbours": {"Sr": "2 Ga at 3.31 Å, 6 Pd at 3.34 to 3.78 Å, 2 Al at 3.34 Å and 4 Sr (2 at 3.96 and 2 at 3.97 Å)", "Pd": "2 Al at 2.54 Å, 2 Ga at 2.59 Å and 5 Sr (1 at 3.34, 3 at 3.35 and 1 at 3.62 Å)", "Ga": "4 Pd at 2.59 Å, 2 Al at 3.13 Å, 2 Ga at 3.13 Å and 4 Sr at 3.31 Å", "Al": "4 Pd at 2.54 Å, 2 Ga at 3.13 Å, 2 Al at 3.13 Å and 4 Sr at 3.34 Å"}, "lowest_mixture_of_other_formulas": [{"formula": "SrPd3Al2", "space_group": "P6/mmm", "share_of_atoms": 0.414, "formation_energy_eV_per_atom": -0.858, "structure_is_by_analogy": true}, {"formula": "Sr8Ga7", "space_group": "P2_13", "share_of_atoms": 0.259, "formation_energy_eV_per_atom": -0.481, "structure_is_from": "the Materials Project"}, {"formula": "Sr3Pd3Ga2", "space_group": "Pnma", "share_of_atoms": 0.184, "formation_energy_eV_per_atom": -0.717, "structure_is_from": "Alexandria"}, {"formula": "Sr2Pd2Al", "space_group": "C2/c", "share_of_atoms": 0.144, "formation_energy_eV_per_atom": -0.692, "structure_is_by_analogy": true}], "energy_above_that_mixture_meV_per_atom": 72}, "structure": {"cell": {"a": 6.252, "b": 14.788, "c": 6.268}, "sites": [["Sr", "8j", 0.2447, 0.1677, 0], ["Pd", "8j", 0.2439, 0.4122, 0], ["Ga", "4a", 0, 0, 0.25], ["Al", "4b", 0.5, 0, 0.25]], "relaxed_in": "r²SCAN", "before_relaxation": {"source": "a calculated one from the Alexandria database", "space_group": "Ibam", "cell": {"a": 6.287, "b": 14.811, "c": 6.291}, "sites": [["Sr", "8j", 0.2447, 0.1684, 0], ["Pd", "8j", 0.242, 0.4095, 0], ["Ga", "4a", 0, 0, 0.25], ["Al", "4b", 0.5, 0, 0.25]]}}, "notes_on_the_results": {"notes": ["The formation energy is relative to fcc Sr (ferromagnetic in r²SCAN, unlike the real metal; the moments lower that metal by about 8 meV per Sr atom), fcc Pd (ferromagnetic in r²SCAN, unlike the real metal; the moments lower that metal by about 10 meV per Pd atom), α-Ga and fcc Al.", "The Sr₂Pd₂Al in the mixture lies 5 meV per atom below a measured form, which is in space group Fdd2 (COD 1561386).", "No lower state came from starting with parallel spins."]}, "run_times": {"relaxation_and_ground_state": ["The learned potential PET-MAD, first guess at the structure, which DFT may not use (12 atoms): 11 s on 4 vCPUs (AMD EPYC).", "r²SCAN single point, 4 runs (12 atoms): from 9 s (120 k-points, light settings) to 20 s (120 k-points, spin-polarised, light settings) on 4 vCPUs (AMD EPYC), summing to 60 s.", "r²SCAN single point (12 atoms, 320 k-points): 10 s on 16 vCPUs (AMD EPYC).", "r²SCAN relaxation, 2 runs (12 atoms): 15 s (147 k-points, 7 steps) and 21 s (320 k-points, 6 steps) on 16 vCPUs (AMD EPYC).", "r²SCAN single point with band energies (12 atoms, 147 k-points, bands at 169 k-points): 17 s on 16 vCPUs (AMD EPYC).", "Together these used 22 vCPU-minutes."]}}